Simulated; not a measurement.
{"material": "amorphous SiO₂/largely crystalline HfO₂ with an oxide layer of 75% Tl and 25% Sc", "family": "dipole layers between amorphous silica and largely crystalline hafnia", "design": {"dopant": "Sc", "codopant": "Tl", "share": 75}, "added_cations_1e14_per_cm2": {"Sc": 1.81, "Tl": 5.44}, "method": "Learned potentials made this structure. NEP89 quenched the two films, and PET-MAD relaxed them, and then, with every mass set to 25 u, melted the middle of the stack at 5000 K, held it at 3200 K for 4.5 ps, cooled it to 1400 K in 9 ps and then to 100 K, and relaxed it. r²SCAN at 500 eV (PAW, Γ point, dipole correction) then relaxed it for up to 12 steps, towards 0.12 eV/Å. Atoms tagged 0 stayed where the potentials put them, and those tagged 2 moved as one body. The undoped stacks' and crystalline oxides' values were calculated beforehand in the DFT code, with the same PAW files. A threshold shift is the vacuum step of a blank, which is the same stack with a layer of HfO₂, less this stack's.", "check_against_measurements": "This method missed its check: for six elements, differences between mean shifts were 0.32 V off, where 0.25 was allowed and predicting no change gives 0.44. That supports a large change's direction, and not its size. The other quantities are unchecked. Measured with Sc alone, in other stacks: −0.05 V for a whole film of its oxide, with fixed charge taken out (Adachi et al., ECS Transactions 11(4), 157, 2007). No measured shift was compared for Tl.", "limits": "There is no silicon channel, gate metal or fixed charge, and the layer was put at the interface by hand. The potentials have no explicit long-range electrostatics. PET-MAD's energies favour large dipoles more than r²SCAN's do, so it probably exaggerates differences between layers. The slab's free faces can set its gap. The melt's height is fixed by an assumed volume for each oxide, which the added thickness mostly repeats.", "note": "This is one small glass. Its step scatters from glass to glass by 0.6 to 1.2 V, depending on the layer, so only the mean of many is a prediction. A state's shares are as the DFT code divides it among the atoms, and another division would give other shares.", "zero_of_the_shifts": "The blank only adds HfO₂ to HfO₂, which should shift nothing, yet its vacuum step lies 0.26 ± 0.05 V from that of the stack with no layer, for an unknown cause. So the zero of these shifts is unsure by about that much, and those from the blank were mostly more negative than the measured ones.", "threshold_shift_of_all_cells_V": {"mean": -1.043, "standard_error": 0.072, "cells": 125, "mean_from_the_stack_with_no_layer": -0.776}, "r2SCAN": {"vacuum_step_hafnia_less_silica_eV": -0.283, "slab_gap_eV": 3.262, "highest_filled_state_shares": {"O": 0.95, "Si": 0.0, "Hf": 0.05, "Tl": 0.0, "Sc": 0.0}, "lowest_empty_state_shares": {"O": 0.3, "Si": 0.01, "Hf": 0.02, "Tl": 0.65, "Sc": 0.02}, "threshold_shift_V": -1.14, "largest_force_left_eV_per_angstrom": 0.067, "dopants": {"Sc": {"effective_coordination_number": 4.21, "oxygen_bond_angstrom": 2.016, "share_of_its_oxygens_on_Si": 0.5, "share_of_its_oxygens_on_Hf": 0.38}, "Tl": {"effective_coordination_number": 3.59, "oxygen_bond_angstrom": 2.666, "share_of_its_oxygens_on_Si": 0.45, "share_of_its_oxygens_on_Hf": 0.6}}, "Si_O_Si_bridges": 45, "oxygens_on_one_Si": 6, "O_O_bonds": 0}, "structure_from_the_learned_potentials": {"cell_angstrom": [10.5, 10.5, 29.0], "elements": "O O Si O O O O O O Si Si O Si Si Si O O O Si O O O Si O O O Si Si O O Si O O O Si O Si O O Si O O O O O Si O Si O Si Si O O Si Si Si O O O O O Si O O O O Si Si O O O O Hf Hf O Hf O O Hf O Hf O O Hf Hf O Hf O Hf O O O O O O Hf O O O O O Hf O Hf O O Hf Hf O O Hf O O O O O O O O O Hf O O O O Hf O O Hf Hf Hf O O Hf O Hf Hf O O O O O Hf O Tl O O Tl Tl Sc O Tl Sc Tl Tl O O O", "tags": "10000100011111010100010000011110100100011101110110011100100100010010101011121212111122212122221111112211112121212221212212112212111122222222112211111111111111", "positions_angstrom": [[5.421, 4.637, 10.101], [2.27, 1.735, 8.338], [4.449, 5.534, 6.141], [8.019, 7.15, 5.148], [8.524, 3.012, 6.373], [0.018, 5.125, 10.465], [5.318, 6.712, 5.4], [0.569, 9.319, 8.588], [6.514, 10.289, 7.638], [2.829, 0.738, 9.51], [2.298, 7.835, 11.865], [5.723, 8.626, 9.567], [2.468, 4.105, 11.86], [1.816, 0.235, 12.241], [6.81, 8.898, 8.456], [8.872, 2.234, 13.768], [5.598, 1.404, 5.775], [8.322, 9.058, 9.102], [6.651, 0.181, 6.04], [6.735, 7.722, 7.346], [9.37, 0.597, 7.792], [3.366, 0.556, 12.719], [8.494, 4.187, 7.485], [1.124, 5.967, 8.264], [9.398, 8.479, 6.839], [2.342, 7.92, 7.117], [1.857, 1.486, 6.75], [9.32, 4.123, 10.088], [4.225, 1.095, 10.297], [3.944, 3.9, 12.463], [5.388, 3.386, 12.962], [7.057, 4.287, 8.186], [5.488, 3.38, 14.552], [2.818, 5.676, 6.047], [5.484, 4.293, 8.53], [1.67, 2.799, 11.516], [4.62, 2.615, 6.273], [8.17, 0.663, 5.604], [8.886, 5.684, 7.069], [5.324, 8.286, 11.071], [0.746, 6.467, 15.106], [3.755, 8.051, 11.204], [1.88, 10.378, 6.519], [1.618, 9.141, 12.508], [9.291, 2.897, 11.108], [1.302, 5.894, 9.89], [4.791, 5.529, 7.736], [1.944, 5.871, 14.242], [5.562, 9.735, 11.87], [1.972, 9.331, 7.752], [1.638, 6.504, 6.797], [6.502, 4.447, 12.418], [0.69, 0.952, 13.121], [6.555, 5.329, 11.054], [9.27, 1.555, 6.469], [6.573, 7.714, 5.726], [1.352, 7.332, 10.643], [0.367, 1.914, 6.192], [4.869, 4.063, 5.541], [5.659, 1.85, 12.38], [4.868, 2.918, 7.875], [9.285, 6.987, 6.187], [3.149, 9.836, 8.744], [8.028, 5.135, 10.412], [9.59, 3.572, 8.513], [6.321, 9.27, 5.254], [4.698, 0.66, 11.797], [9.541, 9.507, 8.095], [1.716, 0.398, 10.632], [3.066, 2.214, 5.953], [2.572, 5.108, 10.566], [0.346, 6.641, 5.795], [3.135, 1.768, 18.584], [8.287, 4.531, 19.729], [10.287, 0.458, 20.196], [3.203, 0.661, 22.315], [6.775, 0.27, 20.163], [8.453, 9.753, 21.836], [4.909, 4.723, 19.748], [6.702, 7.348, 23.849], [8.662, 9.403, 19.748], [1.031, 5.615, 17.886], [6.217, 5.993, 15.721], [9.949, 6.083, 16.73], [10.202, 5.909, 22.326], [3.199, 4.535, 23.8], [8.456, 3.244, 23.422], [3.169, 5.325, 15.181], [4.954, 8.496, 23.42], [6.675, 5.719, 20.255], [1.454, 7.025, 22.034], [4.951, 1.78, 22.029], [4.953, 7.027, 22.031], [3.201, 9.785, 23.783], [3.851, 2.903, 16.931], [6.807, 6.982, 17.435], [8.814, 2.747, 18.908], [1.21, 2.862, 18.616], [5.108, 5.493, 17.893], [1.483, 4.628, 13.179], [10.201, 7.347, 23.849], [3.203, 5.908, 22.326], [3.337, 8.643, 19.386], [10.274, 1.431, 18.341], [3.044, 0.603, 20.234], [5.392, 8.467, 17.514], [6.702, 5.911, 22.323], [5.238, 9.388, 19.339], [10.207, 2.094, 23.842], [1.592, 0.32, 18.082], [8.453, 8.499, 23.421], [3.406, 3.365, 19.685], [8.458, 4.503, 21.843], [1.457, 1.779, 22.024], [1.448, 9.75, 21.836], [8.53, 0.191, 18.209], [6.705, 9.791, 23.792], [3.158, 5.805, 20.182], [4.958, 9.752, 21.837], [10.208, 4.537, 23.8], [1.591, 9.567, 19.744], [3.203, 2.091, 23.849], [8.325, 5.616, 18.074], [9.325, 4.591, 15.663], [4.948, 4.501, 21.843], [4.952, 3.244, 23.424], [10.168, 5.27, 20.213], [6.703, 4.538, 23.794], [1.529, 4.684, 19.579], [6.976, 1.632, 18.57], [4.777, 4.562, 16.067], [6.918, 2.166, 16.652], [8.451, 7.028, 22.032], [10.205, 0.66, 22.316], [6.703, 2.097, 23.845], [1.453, 8.494, 23.42], [6.703, 0.662, 22.317], [3.205, 7.345, 23.852], [10.202, 9.789, 23.791], [8.454, 1.779, 22.029], [10.402, 8.492, 19.373], [5.0, 0.69, 18.324], [1.456, 3.243, 23.422], [1.453, 4.499, 21.841], [9.706, 10.143, 14.917], [7.083, 8.26, 19.29], [6.396, 3.293, 19.498], [7.922, 6.56, 14.075], [1.603, 2.888, 15.647], [10.499, 2.816, 12.716], [6.165, 6.906, 11.43], [8.24, 0.708, 11.783], [8.514, 2.803, 15.593], [3.046, 7.795, 17.01], [5.117, 0.799, 15.652], [8.508, 7.541, 16.443], [9.982, 1.667, 16.373], [2.568, 6.875, 13.131]]}, "structure_after_r2SCAN": {"cell_angstrom": [10.5, 10.5, 29.0], "elements": "O O Si O O O O O O Si Si O Si Si Si O O O Si O O O Si O O O Si Si O O Si O O O Si O Si O O Si O O O O O Si O Si O Si Si O O Si Si Si O O O O O Si O O O O Si Si O O O O Hf Hf O Hf O O Hf O Hf O O Hf Hf O Hf O Hf O O O O O O Hf O O O O O Hf O Hf O O Hf Hf O O Hf O O O O O O O O O Hf O O O O Hf O O Hf Hf Hf O O Hf O Hf Hf O O O O O Hf O Tl O O Tl Tl Sc O Tl Sc Tl Tl O O O", "tags": "10000100011111010100010000011110100100011101110110011100100100010010101011121212111122212122221111112211112121212221212212112212111122222222112211111111111111", "positions_angstrom": [[5.439, 4.631, 10.099], [2.27, 1.735, 8.338], [4.449, 5.534, 6.141], [8.019, 7.15, 5.148], [8.524, 3.012, 6.373], [0.038, 5.091, 10.465], [5.318, 6.712, 5.4], [0.569, 9.319, 8.588], [6.514, 10.289, 7.638], [2.835, 0.733, 9.517], [2.377, 7.742, 11.9], [5.722, 8.57, 9.545], [2.52, 3.994, 11.803], [1.897, 0.163, 12.251], [6.81, 8.898, 8.456], [8.97, 2.115, 13.75], [5.598, 1.404, 5.775], [8.322, 9.054, 9.094], [6.651, 0.181, 6.04], [6.735, 7.722, 7.346], [9.37, 0.597, 7.792], [3.452, 0.517, 12.686], [8.494, 4.187, 7.485], [1.124, 5.967, 8.264], [9.398, 8.479, 6.839], [2.342, 7.92, 7.117], [1.857, 1.486, 6.75], [9.347, 4.068, 10.111], [4.252, 1.072, 10.261], [3.996, 3.743, 12.383], [5.444, 3.266, 12.91], [7.057, 4.287, 8.186], [5.522, 3.127, 14.491], [2.818, 5.676, 6.047], [5.484, 4.293, 8.53], [1.693, 2.717, 11.427], [4.62, 2.615, 6.273], [8.17, 0.663, 5.604], [8.886, 5.684, 7.069], [5.379, 8.229, 11.065], [0.924, 6.272, 15.149], [3.821, 7.962, 11.22], [1.88, 10.378, 6.519], [1.732, 9.065, 12.55], [9.34, 2.837, 11.118], [1.327, 5.846, 9.894], [4.791, 5.529, 7.736], [2.098, 5.693, 14.24], [5.618, 9.688, 11.824], [1.972, 9.331, 7.752], [1.638, 6.504, 6.797], [6.507, 4.399, 12.424], [0.782, 0.876, 13.136], [6.585, 5.287, 11.068], [9.27, 1.555, 6.469], [6.573, 7.714, 5.726], [1.408, 7.264, 10.682], [0.367, 1.914, 6.192], [4.869, 4.063, 5.541], [5.775, 1.78, 12.26], [4.868, 2.918, 7.875], [9.285, 6.987, 6.187], [3.149, 9.836, 8.744], [8.05, 5.066, 10.426], [9.59, 3.572, 8.513], [6.321, 9.27, 5.254], [4.765, 0.611, 11.74], [9.541, 9.507, 8.095], [1.757, 0.314, 10.643], [3.066, 2.214, 5.953], [2.601, 5.029, 10.527], [0.346, 6.641, 5.795], [3.433, 1.306, 18.531], [8.591, 4.034, 19.686], [10.587, -0.028, 20.137], [3.516, 0.151, 22.266], [7.082, -0.196, 20.105], [8.766, 9.243, 21.788], [5.214, 4.228, 19.709], [7.015, 6.838, 23.801], [8.957, 8.932, 19.696], [1.371, 5.179, 17.86], [6.476, 5.574, 15.713], [10.245, 5.69, 16.795], [10.516, 5.398, 22.278], [3.512, 4.024, 23.751], [8.77, 2.734, 23.374], [3.344, 5.113, 15.131], [5.268, 7.986, 23.372], [6.982, 5.22, 20.205], [1.768, 6.515, 21.985], [5.265, 1.269, 21.981], [5.267, 6.517, 21.983], [3.514, 9.275, 23.734], [4.146, 2.551, 16.914], [7.073, 6.542, 17.46], [9.115, 2.284, 18.781], [1.513, 2.395, 18.541], [5.369, 5.102, 17.892], [1.589, 4.501, 13.154], [10.515, 6.837, 23.8], [3.516, 5.398, 22.278], [3.619, 8.158, 19.35], [10.58, 0.953, 18.279], [3.368, 0.11, 20.171], [5.681, 8.046, 17.5], [7.015, 5.401, 22.275], [5.509, 8.951, 19.325], [10.52, 1.584, 23.794], [1.896, -0.159, 18.031], [8.766, 7.988, 23.372], [3.707, 2.864, 19.668], [8.771, 3.993, 21.795], [1.77, 1.268, 21.976], [1.762, 9.24, 21.787], [8.837, -0.285, 18.148], [7.018, 9.28, 23.744], [3.469, 5.305, 20.144], [5.272, 9.241, 21.788], [10.521, 4.027, 23.752], [1.885, 9.086, 19.698], [3.516, 1.581, 23.801], [8.611, 5.16, 18.054], [9.75, 4.171, 15.7], [5.262, 3.991, 21.795], [5.266, 2.734, 23.376], [10.476, 4.768, 20.159], [7.017, 4.027, 23.746], [1.844, 4.201, 19.541], [7.268, 1.148, 18.49], [4.925, 4.284, 16.05], [7.209, 1.688, 16.573], [8.765, 6.517, 21.983], [10.518, 0.149, 22.268], [7.016, 1.587, 23.797], [1.766, 7.984, 23.372], [7.016, 0.152, 22.269], [3.519, 6.835, 23.804], [10.516, 9.278, 23.743], [8.768, 1.268, 21.981], [10.692, 8.017, 19.282], [5.294, 0.245, 18.256], [1.769, 2.733, 23.374], [1.766, 3.989, 21.792], [10.144, 9.548, 15.014], [7.356, 7.796, 19.292], [6.708, 2.815, 19.412], [8.218, 6.12, 14.117], [1.84, 2.606, 15.642], [10.575, 2.734, 12.724], [6.248, 6.874, 11.428], [8.367, 0.571, 11.923], [8.84, 2.403, 15.65], [3.335, 7.569, 16.911], [5.344, 0.549, 15.539], [8.762, 7.128, 16.468], [10.3, 1.175, 16.301], [2.655, 6.76, 13.147]]}, "run_times": ["melt and quench of 2 cells with the learned potential PET-MAD, 64 runs (158 atoms): 2,250 to 5,019 s each on 4 vCPUs (AMD EPYC, Intel Xeon).", "r²SCAN relaxation, 125 runs (158 atoms): 89 to 966 s each on 16 vCPUs (AMD EPYC, Intel Xeon).", "HSE06 single point, 4 runs (158 atoms): 521 to 695 s each on 16 vCPUs (AMD EPYC, Intel Xeon)."]}